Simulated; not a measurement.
{"formula": "Y4Cu3Bi8", "space_group": "P-4m2", "property": "orbital make-up of the electronic states", "method": {"name": "r²SCAN+rVV10, with Löwdin's projections of the states", "program": "our DFT code", "known_error": "In our tests on 61 crystals, our DFT code and VASP agreed within 0.05 eV on a centre and 1 point on a share nine times in ten, but another choice of orbitals often changes a share by 10 to 60% of itself, and typically moves a centre by 0.1 eV, or by 0.3 for an early metal's d and 0.7 for a metal's p."}, "notes": ["Our DFT code projects the states on free atoms' orbitals, made orthogonal by Löwdin's method, and our own script averages over energy, so counts and shares are approximate.", "A shell's centre is the mean energy of the middle 80% of its filled states, over all its element's atoms, and its marks are the means around their 10% and 90% points. Its count includes its share of the bonds, so a formally empty shell has one too.", "Energies are from the Fermi level, and states are counted down to −12 eV, or −17 for Y 4d, Bi 6s and Bi 6p. A shell may have gaps between its marks, so its centre is a mean and needn't be a level. Weight in a distant band can pull a mark far out, and the centre too.", "Densities of states are of both spins, and are converged to about 5%, except beside narrow peaks and in dips. Those at the Fermi level are averaged over about 0.1 eV, so beside a steep edge they take in its tail.", "The rest of the states lies in shells that aren't named, such as most elements' outer s, or in no orbital, as between the atoms. Most metals' empty p shells aren't projected on, so their neighbours' counts and shares take in part of that weight.", "The d shell of Y is wide enough to take in part of the neighbours' states, so its weight in the filled states and at the Fermi level can be too high.", "These states are calculated without spin–orbit coupling, which would split Bi 6p."], "values": {"filled_shells": {"Y 4d": {"electrons_per_atom": 2.1, "centre_eV": -2.46, "lower_mark_eV": null, "upper_mark_eV": -0.5}, "Cu 3d": {"electrons_per_atom": 9.8, "centre_eV": -3.37, "lower_mark_eV": -4.1, "upper_mark_eV": -2.4}, "Bi 6s": {"electrons_per_atom": 1.7, "centre_eV": -11.15, "lower_mark_eV": -12.5, "upper_mark_eV": -6.7}, "Bi 6p": {"electrons_per_atom": 3.5, "centre_eV": -2.9, "lower_mark_eV": -5.6, "upper_mark_eV": -0.8}}, "states_at_the_fermi_level_per_eV_per_atom": 0.31, "mean_states_per_eV_per_atom_in_ranges_from_the_fermi_level": {"−1.5 to 0 eV": 0.49, "−0.3 to 0 eV": 0.35, "0 to 0.3 eV": 0.29, "0 to 1.5 eV": 0.3}, "shares_at_the_fermi_level_percent": {"Bi 6p": 58, "Y 4d": 26, "Cu 3d": 5, "Bi 6s": 4, "the rest": 6}, "states_at_the_fermi_level_per_eV_per_atom_of_its_element": {"Y 4d": 0.3, "Cu 3d": 0.075, "Bi 6s": 0.024, "Bi 6p": 0.34}}, "structure": {"cell": {"a": 4.476, "c": 19.148}, "sites": [["Y", "2g", 0, 0.5, 0.1209], ["Y", "2g", 0, 0.5, 0.6135], ["Cu", "1a", 0, 0, 0], ["Cu", "1b", 0.5, 0.5, 0], ["Cu", "1c", 0.5, 0.5, 0.5], ["Bi", "2e", 0, 0, 0.2521], ["Bi", "2f", 0.5, 0.5, 0.254], ["Bi", "2g", 0, 0.5, 0.4273], ["Bi", "2g", 0, 0.5, 0.918]], "relaxed_in": "r²SCAN+rVV10", "starting_structure": "a calculated one, made by putting other elements into a structure from the Materials Project or the Crystallography Open Database and relaxing it with the learned potential PET-OMat"}, "ground_state": {"method": "r²SCAN+rVV10", "program": "our DFT code", "energy_above_hull_meV_per_atom": 68, "magnetic_order": "none"}, "notes_on_the_results": {"notes": ["Part of Y 4d lies far down, among the s bands, which pull its lower mark down to −8.5 eV, so that isn't given as a value.", "Within 1.5 eV of the Fermi level the density of states, per eV and atom and averaged over about 0.1 eV, is highest (0.70) at the upper end of that range. Within 1.5 eV of the Fermi level it is lowest (0.21) at +0.90 eV."]}, "run_times": {"this_property": ["Our DFT code, r²SCAN+rVV10 single point with density of states (15 atoms, 192 k-points, 900-point k-mesh for the density of states): 3.1 min on 16 vCPUs (Intel Xeon)."]}}